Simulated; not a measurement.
{"formula": "Y3CrS6", "space_group": "Pnnm", "property": "lattice thermal conductivity", "of": {"temperature_K": 300}, "method": {"name": "the phonons' Boltzmann equation with three-phonon, four-phonon and isotope scattering but none by spins, and wave-like tunnelling between branches, on forces from r²SCAN", "program": "The DFT code, phono3py 4.13 and FourPhonon 1.3, with our own scripts for the force constants", "known_error": "In our test of r²SCAN near 300 K on 44 crystals that are bonded in three dimensions, it lay typically 13% above single crystals' measured values and 50% above polycrystals', and one in ten was off by a factor of 2. None of those was a metal or a magnet, or held hydrogen."}, "notes": ["The crystal is taken as perfectly ordered, and any mixing of its elements on one kind of site, as in a solid solution, would usually lower the conductivity, and greatly if their masses differ widely.", "The conductivity is a mean over directions, for the perfect lattice as it is at 0 K, whether or not that survives to this temperature.", "The force constants were fitted to the forces in 36 randomly displaced supercells, with Born charges found by perturbation theory with PBEsol+U, on the crystal as relaxed in that, with a U of 2.8 eV on Cr.", "The forces are those of the ferromagnetic state that was calculated, at 0 K. Heat that the spins carry is left out, and so is their scattering of phonons. That scattering would lower the lattice's part, above all where the spins are disordered. In our test at 300 K, MnF₂, MnO and MnTe, and NiO and Fe₂O₃ with a U, came out at 0.7 to 1.4 times their measured conductivities, but Cr₂O₃ at 3.4 times.", "The strongest bonds set the cubic forces' share, which says little of a loosely held atom.", "The carriers' medians are weighted by the heat that each mode carries, and that of the free path needn't be the product of the other two. These medians follow whichever modes still carry the heat, so more scattering can raise them.", "The carriers' speed along a direction is only its part that way, and the figures that name no direction are of the mean.", "Branches are counted from the lowest at each wavevector.", "The phonons' mesh has 117 wavevectors, and a listed mode's share of the heat is that of all its equivalent wavevectors together. The modes nearest Γ also stand for the longer waves that the mesh misses, so their shares, and those of the lowest frequencies, depend on the mesh.", "Tunnelling between branches is in the conductivity, and is left out of the shares of the heat and of the medians.", "An element's sites are numbered in the order in which the structure lists them.", "The heat capacity and the diffusivity too are the vibrations' alone.", "Wavevectors q are in the reciprocal axes of the conventional cell.", "The remaining notes are on the crystal's structure and ground state.", "r²SCAN can choose the wrong magnetic order, or give one to a crystal that really has none."], "caution": "The crystal's structure or ground state is in some doubt; see the notes after the results.", "structure": {"cell": {"a": 13.318, "b": 15.973, "c": 3.769}, "sites": [["Y", "4g", 0.2436, 0.099, 0], ["Y", "4g", 0.3178, 0.8527, 0], ["Y", "4g", 0.4514, 0.2792, 0], ["Cr", "2a", 0, 0, 0], ["Cr", "2c", 0, 0.5, 0], ["S", "4g", 0.1044, 0.2472, 0], ["S", "4g", 0.1194, 0.8917, 0], ["S", "4g", 0.1802, 0.4803, 0], ["S", "4g", 0.1879, 0.7104, 0], ["S", "4g", 0.4171, 0.5748, 0], ["S", "4g", 0.4792, 0.0975, 0]], "relaxed_in": "r²SCAN", "starting_structure": "a calculated one from the Materials Project"}, "values": {"conductivity_W_per_m_K": 3.0, "conductivity_by_axis_W_per_m_K": {"a": 1.6, "b": 2.1, "c": 5.4}, "isotopically_pure_conductivity_W_per_m_K": 3.0, "conductivity_in_100_nm_grains_W_per_m_K": 2.3, "conductivity_by_axis_within_one_100_nm_grain_W_per_m_K": {"a": 1.3, "b": 1.5, "c": 4.1}, "frequency_below_which_heat_is_carried_in_100_nm_grains_cm-1": {"50%": 84, "90%": 179}, "percent_of_heat_by_the_lowest_three_branches_in_100_nm_grains": 33, "lattice_thermal_diffusivity_mm2_per_s": 1.6, "isochoric_heat_capacity_MJ_per_m3_K": 1.88, "heat_carriers": {"median_free_path_nm": 19, "median_speed_km_per_s": 2.8, "median_lifetime_ps": 6.4, "percent_of_heat_capacity_that_carries_half_the_heat": 0.92}, "heat_carriers_along_the_best_direction": {"median_speed_km_per_s": 2.2, "median_lifetime_ps": 5.1, "percent_of_heat_capacity_that_carries_half_the_heat": 1.2}, "heat_carriers_along_the_worst_direction": {"median_speed_km_per_s": 2.0, "median_lifetime_ps": 9.2, "percent_of_heat_capacity_that_carries_half_the_heat": 0.25}, "frequency_below_which_heat_is_carried_cm-1": {"50%": 63, "90%": 166}, "percent_of_heat_by_frequency_cm-1": {"0 to 40": 26, "40 to 60": 19, "60 to 80": 15, "80 to 100": 8, "100 to 120": 6, "120 to 140": 8, "140 to 160": 6, "160 to 180": 5, "180 to 200": 2, "over 200": 5}, "percent_of_heat_by_branch": {"1": 15, "2": 18, "3": 13, "4": 3, "5": 6, "6": 2, "7 to 120": 43}, "modes_that_carry_the_most_heat": [{"branch": 3, "at": "q = (0, 0, 1/13)", "equivalent_wavevectors": 2, "frequency_cm-1": 44, "speed_km_per_s": 6.4, "lifetime_ps": 38, "percent_of_heat": 8.5}, {"branch": 2, "at": "q = (0, 1/3, 1/13)", "equivalent_wavevectors": 4, "frequency_cm-1": 33, "speed_km_per_s": 3.1, "lifetime_ps": 36, "percent_of_heat": 3.6}, {"branch": 5, "at": "q = (0, 1/3, 1/13)", "equivalent_wavevectors": 4, "frequency_cm-1": 61, "speed_km_per_s": 5.2, "lifetime_ps": 11, "percent_of_heat": 3.1}, {"branch": 2, "at": "q = (1/3, 0, 1/13)", "equivalent_wavevectors": 4, "frequency_cm-1": 38, "speed_km_per_s": 3.3, "lifetime_ps": 18, "percent_of_heat": 2.3}, {"branch": 2, "at": "q = (1/3, 1/3, 1/13)", "equivalent_wavevectors": 8, "frequency_cm-1": 44, "speed_km_per_s": 2.8, "lifetime_ps": 14, "percent_of_heat": 2.1}, {"branch": 2, "at": "q = (0, 1/3, 0)", "equivalent_wavevectors": 2, "frequency_cm-1": 26, "speed_km_per_s": 3.6, "lifetime_ps": 26, "percent_of_heat": 2.1}, {"branch": 1, "at": "q = (0, 1/3, 0)", "equivalent_wavevectors": 2, "frequency_cm-1": 22, "speed_km_per_s": 3.2, "lifetime_ps": 34, "percent_of_heat": 2.1}, {"branch": 1, "at": "q = (0, 0, 1/13)", "equivalent_wavevectors": 2, "frequency_cm-1": 24, "speed_km_per_s": 3.5, "lifetime_ps": 31, "percent_of_heat": 2.1}], "heat_capacity_weighted_anharmonic_linewidth_percent_of_frequency": 1.3, "cubic_forces_at_classical_thermal_displacements_percent_of_harmonic": 15, "four_phonon_percent_of_heat_carrying_phonons_scattering": 7, "tunnelling_percent_of_conductivity": 13}, "ground_state": {"method": "r²SCAN", "program": "dft", "energy_above_hull_meV_per_atom": 6, "magnetic_order": "ferromagnetic", "kind_of_order_is_decided_in_this_method": false}, "notes_on_the_results": {"notes": ["The conductivity would be 7% higher without four-phonon scattering, and 1% lower in the relaxation-time approximation.", "Our own correction for the longest sound waves, which phono3py's mesh samples poorly, gives 13% of the conductivity.", "The grains' walls are taken to scatter every phonon. The conductivity in grains includes 0.38 W/(m K) of tunnelling, which was calculated again with the walls' scattering added to the modes' widths. The values by axis within one grain include tunnelling.", "Tunnelling isn't calculated again for the mean values without four-phonon scattering and with one isotope of each element, but is held at 0.38 W/(m K).", "By the fitted force constants, the lowest optical mode at Γ is 54 cm⁻¹, moving the atoms mostly along b, with 60% of its kinetic energy on Y (38% on Y3 and 19% on Y1) and 32% on S (11% on S2); and the lowest mode of the waves that double the cell, at q = (0, 1/2, 0), is 33 cm⁻¹, moving the atoms mostly along a, with 55% of its kinetic energy on Y (21% on Y1 and 18% on Y3) and 36% on S. Under 40 cm⁻¹ the fit can be off by tens of cm⁻¹, and can hide a weak instability. A mode can be low because its atoms are heavy, so these shares needn't show which atom is held most loosely.", "A separate calculation of its harmonic spectrum, by frozen waves, found no imaginary mode at its own wavevectors.", "The remaining notes are on the crystal's structure and ground state.", "The magnetic order is undecided, since the lowest states are too close to rank with confidence.", "The gap depends on the order: in r²SCAN and on the same k-points, another state, with opposed spins and no net moment, has a gap that is 0.09 eV wider.", "Without a U, the gap in r²SCAN of a compound with moments on an open d shell can be several times too narrow."]}, "run_times": {"this_property": ["Drawing of randomly displaced supercells: 3 s on 4 vCPUs (Intel Xeon).", "r²SCAN single point, 40 runs (spin-polarised): from 51 s (120 atoms, 4 k-points) to 4.5 min (200 atoms, 2×2×2 k-mesh) on 16 vCPUs, summing to 64 min.", "PBEsol+U single point, 6 runs (40 atoms, 12 k-points, spin-polarised): 35 to 50 s each on 4 vCPUs (AMD EPYC), summing to 4.3 min.", "PBEsol+U single point, 2 runs (40 atoms, spin-polarised): 26 s (64 k-points) and 27 s (60 k-points) on 16 vCPUs (AMD EPYC).", "PBEsol+U search for the lowest filling of the orbitals (40 atoms, 4 k-points, spin-polarised, light settings): 44 s on 4 vCPUs (AMD EPYC).", "PBEsol+U relaxation (40 atoms, 28 k-points, spin-polarised, 6 steps): 45 s on 16 vCPUs (AMD EPYC).", "PBEsol+U single point with band energies, 2 runs (40 atoms, 60 k-points, spin-polarised): 23 s (bands at 4 k-points) and 78 s (bands at 64 k-points) on 16 vCPUs.", "PBEsol+U DFPT permittivity and Born charges with their ground state (40 atoms, 60 k-points, further k-points of its own for the field's response, spin-polarised): 10 min on 16 vCPUs (AMD EPYC).", "phono3py and FourPhonon, phonon Boltzmann transport with three-phonon scattering and randomly sampled four-phonon processes, after a fit of force constants to given forces (40 atoms, 117 three-phonon q-points): 10 min on 16 vCPUs (AMD EPYC).", "Together these used 24 vCPU-hours."]}}